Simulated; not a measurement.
{"formula": "YNiRhGe2", "space_group": "P4/nmm", "property": "band gap", "method": {"name": "HSE06, without phonons or spin–orbit coupling", "program": "dft", "known_error": "In our tests HSE06 closed several narrow gaps, of up to 0.3 eV, and an optical one of 0.75 eV. A zero can also be false where the real crystal has a lower symmetry."}, "structure": {"origin_choice": 2, "cell": {"a": 4.104, "c": 9.764}, "sites": [["Y", "2c", 0.25, 0.25, 0.2594], ["Rh", "2a", 0.75, 0.25, 0], ["Ni", "2c", 0.25, 0.25, 0.622], ["Ge", "2b", 0.75, 0.25, 0.5], ["Ge", "2c", 0.25, 0.25, 0.8605]], "relaxed_in": "r²SCAN", "starting_structure": "a guess, made by putting other elements into a known structure and scaling its cell"}, "values": {"band_gap_eV": 0.0}, "ground_state": {"method": "r²SCAN", "program": "dft", "energy_above_hull_meV_per_atom": 0, "band_gap_eV": 0.0, "magnetic_order": "none"}, "run_times": {"this_property": ["HSE06 single point with band energies (10 atoms, 147 k-points, bands at 9 k-points): 21 s on 16 vCPUs (AMD EPYC)."]}}